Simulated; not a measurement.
{"material": "amorphous Be₀.₅Hf₀.₅O₀.₉₁N₀.₃₉ on Si", "family": "amorphous insulators on silicon, germanium and other cubic channels", "design": {"channel": "Si", "host": "Hf", "guest": "Be", "share": 0.5, "nitrogen": 0.3}, "what": "one periodic stack of amorphous Be₀.₅Hf₀.₅O₀.₉₁N₀.₃₉ and Si(001), with two interfaces", "formula": "Be30Hf30N28O64Si88", "method": "A stack is periodic, with two abrupt interfaces on Si(001), and has no native oxide, interlayer, hydrogen or fixed charge. The insulator has just enough extra anions to take the electrons of the faces' cut bonds. The insulator was melted and quenched between the faces by the learned potential PET-MAD, with every mass set to 25 u, under restraints that keep the channel whole, its back bonds free of anions, the anions apart and the film unpolarised. Then r²SCAN relaxed it for up to about eight steps at one k-point, with the channel's inner planes held, and lined up the two sides by the potentials at their atoms. The insulator's edges are medians over 6 cells of the glass alone, which PET-MAD quenched and r²SCAN relaxed. They are from PBE0 with 1/ε∞ of exact exchange, in one snapshot of PET-MAD's zero-point and 300 K vibrations. The channel's edges are HSE06's at r²SCAN's lattice, with the valence edge raised as spin–orbit coupling raises r²SCAN's. The code is our DFT code, but for the channel's lattice and spin–orbit shift and the glass's ε∞, which are VASP's.", "check_against_measurements": {"summary": "This method failed its check, against internal photoemission from one group on 12 channels and photoemission from seven groups on silicon. Between channels, a change in the insulator's conduction edge over the channel's valence edge was 0.68 eV off (root mean square), where 0.5 was allowed and predicting no change gives 0.70. A change of insulator was 0.69 eV off for electrons, against 0.64, and 0.87 for holes, against 0.92. Without silica, both were about twice as far off as predicting no change. Against internal photoemission, the conduction edges of insulators other than silica lay 0.5 eV too low on silicon, on average, and 0.5 eV too high on germanium. Barriers for holes were 0.7 eV too high on average, and Al₂O₃'s and HfO₂'s on silicon 0.9 to 2.3 eV too high. Nine of the alloy channels weren't compared, SiGe among them. The channel's gap, which the barrier for electrons subtracts, is unchecked, as are the density, the permittivity and the bonds.", "properties": {}}, "caveats": ["The potential feels no long-range field, and it sets where the ions near the interface end up, and so the interface's dipole. Melting eight pairs again in r²SCAN moved their mean barriers by up to 0.7 eV, and the standard errors leave that out.", "A stack has a gap if r²SCAN gives it over 0.3 eV at its one k-point. The others are averaged in, and the mean is unsound if they are the majority.", "By our own rule, a cell is partly crystallised if its cations' strongest Bragg peak is over half a perfect crystal's. Glassy ones have 0.15 to 0.4 of it, and some lie between.", "The hybrid's gaps of these glasses can miss those of real films by about 2 eV either way. Silica's is 9.9 eV against a measured 8.9 (Afanas'ev and Stesmans, 2000)."], "against_photoemission": "This very pair wasn't compared. In the check's Al₂Hf₂O₇ on Si, the insulator's conduction edge over the channel's valence edge is 0.76 eV below one group's measured value, and the barrier for holes is 1.77 eV above one group's measured value. In the check's HfO₂ on Si, the insulator's conduction edge over the channel's valence edge is 0.65 eV below the median of 3 series of measurements (whose values span 0.1 eV), and the barrier for holes is 1.12 eV above the median of 6 series of measurements (whose values span 0.6 eV). In the check's Hf₀.₇Si₀.₃O₂ on Si, the insulator's conduction edge over the channel's valence edge is 0.37 eV below the median of 2 series of measurements (whose values span 0.5 eV), and the barrier for holes is 1.20 eV above the median of 2 series of measurements (whose values span 0.6 eV). In the check's Hf₀.₉Si₀.₁O₂ on Si, the insulator's conduction edge over the channel's valence edge is 0.25 eV below one group's measured value, and the barrier for holes is 0.63 eV above one group's measured value. Nitrogen moves the valence edge, and this design may miss by another amount.", "this_stack": {"electron_barrier_ev": 1.837, "hole_barrier_ev": 1.828, "r2scan_gap_at_one_k_point_ev": 0.075}, "mean_of_all_stacks": {"electron_barrier_ev": 1.34, "hole_barrier_ev": 2.327, "percent_with_a_gap": 80.0}, "partly_crystallised": false, "strongest_bragg_peak_of_the_cations": 0.167, "mean_atom_of_the_channel_faces": {"bonds_to_insulator_anions": 1.875, "bonds_to_insulator_cations": 0.062, "bonds_along_the_face": 0.0, "share_with_under_four_bonds": 0.125}, "largest_force_left_ev_angstrom": 0.161, "quench_ps": 13.8, "structure_from_learned_potential": {"lattice_angstrom": [[10.88, 0.0, 0.0], [0.0, 10.88, 0.0], [0.0, 0.0, 30.347]], "sites_fractional": [["Si", 0.9877, 0.9642, 0.4528], ["Si", 0.2736, 0.2671, 0.447], ["Si", 0.9743, 0.471, 0.4501], ["Si", 0.2748, 0.7705, 0.454], ["Si", 0.4769, 0.977, 0.4432], ["Si", 0.77, 0.2572, 0.4579], ["Si", 0.4802, 0.4904, 0.4478], ["Si", 0.7681, 0.7628, 0.4504], ["Si", 0.1213, 0.3699, 0.405], ["Si", 0.3749, 0.1245, 0.4011], ["Si", 0.1246, 0.8627, 0.4059], ["Si", 0.3757, 0.6321, 0.4039], ["Si", 0.6293, 0.3704, 0.4091], ["Si", 0.878, 0.118, 0.4097], ["Si", 0.6229, 0.8645, 0.4037], ["Si", 0.8737, 0.6197, 0.406], ["Si", 0.9968, 0.2442, 0.3605], ["Si", 0.245, 0.9961, 0.3596], ["Si", 0.9987, 0.7441, 0.3597], ["Si", 0.2468, 0.5015, 0.3605], ["Si", 0.5041, 0.2525, 0.3597], ["Si", 0.7497, 1.0, 0.3613], ["Si", 0.4999, 0.7474, 0.3573], ["Si", 0.7472, 0.4966, 0.3607], ["Si", 0.125, 0.125, 0.3137], ["Si", 0.375, 0.375, 0.3137], ["Si", 0.125, 0.625, 0.3137], ["Si", 0.375, 0.875, 0.3137], ["Si", 0.625, 0.125, 0.3137], ["Si", 0.875, 0.375, 0.3137], ["Si", 0.625, 0.625, 0.3137], ["Si", 0.875, 0.875, 0.3137], ["Si", 0.0, 0.0, 0.2689], ["Si", 0.25, 0.25, 0.2689], ["Si", 0.0, 0.5, 0.2689], ["Si", 0.25, 0.75, 0.2689], ["Si", 0.5, 0.0, 0.2689], ["Si", 0.75, 0.25, 0.2689], ["Si", 0.5, 0.5, 0.2689], ["Si", 0.75, 0.75, 0.2689], ["Si", 0.125, 0.375, 0.2241], ["Si", 0.375, 0.125, 0.2241], ["Si", 0.125, 0.875, 0.2241], ["Si", 0.375, 0.625, 0.2241], ["Si", 0.625, 0.375, 0.2241], ["Si", 0.875, 0.125, 0.2241], ["Si", 0.625, 0.875, 0.2241], ["Si", 0.875, 0.625, 0.2241], ["Si", 0.0, 0.25, 0.1793], ["Si", 0.25, 0.0, 0.1793], ["Si", 0.0, 0.75, 0.1793], ["Si", 0.25, 0.5, 0.1793], ["Si", 0.5, 0.25, 0.1793], ["Si", 0.75, 0.0, 0.1793], ["Si", 0.5, 0.75, 0.1793], ["Si", 0.75, 0.5, 0.1793], ["Si", 0.125, 0.125, 0.1344], ["Si", 0.375, 0.375, 0.1344], ["Si", 0.125, 0.625, 0.1344], ["Si", 0.375, 0.875, 0.1344], ["Si", 0.625, 0.125, 0.1344], ["Si", 0.875, 0.375, 0.1344], ["Si", 0.625, 0.625, 0.1344], ["Si", 0.875, 0.875, 0.1344], ["Si", 0.0037, 0.9986, 0.0878], ["Si", 0.2444, 0.2536, 0.0911], ["Si", 0.0045, 0.4993, 0.0902], ["Si", 0.2413, 0.7531, 0.0882], ["Si", 0.5025, 0.0007, 0.0899], ["Si", 0.7511, 0.2435, 0.0869], ["Si", 0.503, 0.499, 0.0907], ["Si", 0.7472, 0.7487, 0.0906], ["Si", 0.1295, 0.3788, 0.0434], ["Si", 0.3743, 0.1334, 0.0493], ["Si", 0.1216, 0.8776, 0.0381], ["Si", 0.3691, 0.6186, 0.0489], ["Si", 0.6225, 0.3749, 0.044], ["Si", 0.883, 0.1183, 0.0404], ["Si", 0.6207, 0.8676, 0.0447], ["Si", 0.8748, 0.6225, 0.049], ["Si", 0.9913, 0.2747, 0.9966], ["Si", 0.2841, 0.9925, 0.0001], ["Si", 0.967, 0.7582, 0.998], ["Si", 0.2864, 0.4731, 0.9996], ["Si", 0.4537, 0.293, 0.0037], ["Si", 0.7664, 0.9666, 0.0001], ["Si", 0.4673, 0.7577, 0.0026], ["Si", 0.7739, 0.4791, 0.0019], ["O", 0.3318, 0.928, 0.5583], ["O", 0.2743, 0.0051, 0.7702], ["Hf", 0.3839, 0.6171, 0.905], ["N", 0.3724, 0.3832, 0.4593], ["Be", 0.0811, 0.4051, 0.5299], ["Be", 0.556, 0.7806, 0.8664], ["Be", 0.8, 0.0831, 0.6249], ["Hf", 0.1098, 0.4408, 0.7392], ["O", 0.4011, 0.0056, 0.6395], ["O", 0.8757, 0.3698, 0.9927], ["O", 0.2127, 0.7338, 0.5918], ["Hf", 0.2922, 0.1846, 0.7481], ["N", 0.742, 0.4462, 0.7859], ["O", 0.7129, 0.7656, 0.7214], ["O", 0.914, 0.128, 0.5924], ["Be", 0.7659, 0.8978, 0.8815], ["N", 0.9242, 0.2397, 0.7992], ["Be", 0.1203, 0.6273, 0.933], ["O", 0.8708, 0.8685, 0.4628], ["O", 0.7867, 0.9316, 0.549], ["O", 0.0485, 0.9178, 0.6224], ["Be", 0.7682, 0.7916, 0.7668], ["O", 0.5784, 0.7085, 0.8188], ["O", 0.1517, 0.5603, 0.6842], ["Hf", 0.3527, 0.3786, 0.5265], ["O", 0.6063, 0.5449, 0.6176], ["N", 0.8409, 0.8416, 0.9787], ["N", 0.4941, 0.7488, 0.6536], ["Hf", 0.5833, 0.0604, 0.7652], ["O", 0.2718, 0.3463, 0.7096], ["O", 0.8713, 0.37, 0.4655], ["O", 0.7654, 0.4702, 0.5548], ["N", 0.3041, 0.5012, 0.8505], ["O", 0.4769, 0.676, 0.9585], ["Hf", 0.8091, 0.2856, 0.5656], ["O", 0.7857, 0.595, 0.8696], ["Hf", 0.8047, 0.6879, 0.9301], ["Be", 0.7141, 0.8676, 0.5929], ["Hf", 0.1254, 0.8858, 0.7437], ["N", 0.9905, 0.6657, 0.9531], ["N", 0.717, 0.5389, 0.9555], ["O", 0.1449, 0.2707, 0.7772], ["O", 0.8274, 0.6863, 0.793], ["O", 0.4179, 0.7714, 0.8758], ["Be", 0.4003, 0.6504, 0.5191], ["Hf", 0.8047, 0.9384, 0.6967], ["Be", 0.9139, 0.6625, 0.707], ["N", 0.479, 0.1939, 0.7343], ["O", 0.7805, 0.9303, 0.6321], ["Be", 0.0516, 0.3055, 0.8211], ["N", 0.3558, 0.4864, 0.6452], ["Hf", 0.3999, 0.347, 0.8624], ["Hf", 0.6299, 0.142, 0.914], ["Be", 0.3305, 0.1209, 0.6521], ["O", 0.9945, 0.3108, 0.55], ["Hf", 0.8459, 0.5458, 0.6134], ["N", 0.6844, 0.1983, 0.7909], ["Hf", 0.1002, 0.7606, 0.6493], ["N", 0.8427, 0.1235, 0.6762], ["N", 0.5275, 0.4878, 0.8893], ["O", 0.2261, 0.1129, 0.6865], ["Be", 0.4786, 0.4719, 0.6149], ["Be", 0.5049, 0.7839, 0.6014], ["Be", 0.8077, 0.2816, 0.6697], ["O", 0.5694, 0.907, 0.585], ["Be", 0.3044, 0.7905, 0.557], ["O", 0.3596, 0.2016, 0.8169], ["N", 0.2037, 0.465, 0.5554], ["O", 0.3761, 0.8745, 0.9935], ["O", 0.3546, 0.9015, 0.4631], ["Be", 0.3644, 0.159, 0.931], ["O", 0.5205, 0.5258, 0.7176], ["Hf", 0.1621, 0.6019, 0.8217], ["Hf", 0.3337, 0.6138, 0.7035], ["Be", 0.1485, 0.2609, 0.9114], ["O", 0.4613, 0.1238, 0.5631], ["O", 0.4217, 0.2363, 0.6444], ["O", 0.8114, 0.6088, 0.6725], ["O", 0.7785, 0.9412, 0.7723], ["N", 0.7328, 0.2056, 0.5099], ["Hf", 0.8359, 0.0818, 0.8139], ["Hf", 0.6282, 0.5946, 0.5478], ["O", 0.0322, 0.515, 0.4987], ["O", 0.0964, 0.2372, 0.8648], ["O", 0.5032, 0.9316, 0.8059], ["N", 0.4933, 0.544, 0.5022], ["Hf", 0.2322, 0.0526, 0.5226], ["O", 0.7308, 0.7107, 0.5011], ["Hf", 0.0796, 0.8564, 0.8602], ["Hf", 0.6367, 0.538, 0.8325], ["Hf", 0.0372, 0.1499, 0.6724], ["O", 0.9528, 0.5519, 0.7377], ["Hf", 0.3554, 0.0245, 0.8375], ["O", 0.4824, 0.3713, 0.5757], ["O", 0.0636, 0.253, 0.9518], ["O", 0.1555, 0.685, 0.8864], ["Be", 0.5017, 0.793, 0.7867], ["O", 0.1062, 0.2836, 0.6281], ["O", 0.8512, 0.3667, 0.6296], ["Hf", 0.9813, 0.9645, 0.5635], ["O", 0.9661, 0.7744, 0.5442], ["O", 0.2942, 0.2799, 0.9111], ["Hf", 0.636, 0.0633, 0.5405], ["N", 0.0251, 0.5903, 0.609], ["O", 0.7435, 0.0367, 0.8715], ["O", 0.459, 0.7022, 0.5627], ["N", 0.2494, 0.2295, 0.5023], ["N", 0.6797, 0.3105, 0.6929], ["Be", 0.8184, 0.7798, 0.5384], ["O", 0.7482, 0.718, 0.5829], ["O", 0.4601, 0.1041, 0.8883], ["O", 0.0527, 0.4629, 0.8097], ["N", 0.2636, 0.5556, 0.7646], ["O", 0.4861, 0.2169, 0.9582], ["O", 0.6823, 0.3084, 0.9083], ["Be", 0.7951, 0.3064, 0.7931], ["O", 0.8852, 0.8104, 0.8719], ["Be", 0.0567, 0.2173, 0.5828], ["N", 0.2426, 0.801, 0.6947], ["O", 0.6664, 0.8089, 0.8973], ["N", 0.2646, 0.7123, 0.5074], ["O", 0.4863, 0.432, 0.8016], ["Be", 0.8494, 0.5478, 0.7733], ["O", 0.1379, 0.0992, 0.5746], ["Hf", 0.5919, 0.1622, 0.6703], ["O", 0.2767, 0.0719, 0.9566], ["N", 0.9742, 0.804, 0.7033], ["O", 0.5504, 0.0188, 0.4865], ["Be", 0.6468, 0.4427, 0.9209], ["Be", 0.0157, 0.2032, 0.7579], ["Be", 0.0988, 0.0966, 0.8591], ["N", 0.064, 0.992, 0.5013], ["O", 0.0324, 0.0579, 0.7368], ["O", 0.0096, 0.2905, 0.7117], ["Be", 0.5038, 0.2342, 0.5923], ["N", 0.6708, 0.1727, 0.603], ["N", 0.2036, 0.9915, 0.8699], ["Hf", 0.1064, 0.6484, 0.5453], ["Hf", 0.4294, 0.8817, 0.69], ["Be", 0.3632, 0.5032, 0.799], ["O", 0.9881, 0.0172, 0.8427], ["Hf", 0.6239, 0.6376, 0.6819], ["Be", 0.3608, 0.3544, 0.6699], ["N", 0.1128, 0.7848, 0.8011], ["O", 0.4466, 0.7606, 0.7425], ["Hf", 0.1704, 0.4601, 0.6235], ["N", 0.6081, 0.9916, 0.7035], ["Hf", 0.5959, 0.3527, 0.7487], ["Be", 0.8413, 0.7003, 0.842], ["O", 0.6962, 0.0504, 0.9637], ["O", 0.2414, 0.5518, 0.9529], ["Be", 0.4339, 0.9929, 0.5874]]}, "structure_after_r2scan": {"lattice_angstrom": [[10.88, 0.0, 0.0], [0.0, 10.88, 0.0], [0.0, 0.0, 30.347]], "sites_fractional": [["Si", 0.99, 0.966, 0.4517], ["Si", 0.2748, 0.2688, 0.4467], ["Si", 0.9771, 0.4727, 0.4486], ["Si", 0.2775, 0.771, 0.4529], ["Si", 0.4814, 0.9785, 0.4419], ["Si", 0.7711, 0.2599, 0.4572], ["Si", 0.4794, 0.4923, 0.4476], ["Si", 0.7696, 0.7648, 0.4494], ["Si", 0.1227, 0.3701, 0.4038], ["Si", 0.3756, 0.1255, 0.4008], ["Si", 0.1274, 0.8641, 0.4043], ["Si", 0.3751, 0.6324, 0.4021], ["Si", 0.6292, 0.3721, 0.4082], ["Si", 0.8785, 0.1195, 0.4083], ["Si", 0.6253, 0.8656, 0.4023], ["Si", 0.8753, 0.6211, 0.405], ["Si", 0.9967, 0.2453, 0.3599], ["Si", 0.247, 0.9975, 0.3591], ["Si", 0.9994, 0.7457, 0.3593], ["Si", 0.2472, 0.501, 0.3599], ["Si", 0.504, 0.2534, 0.3596], ["Si", 0.751, 0.0007, 0.3607], ["Si", 0.5004, 0.7487, 0.357], ["Si", 0.748, 0.4972, 0.3604], ["Si", 0.125, 0.125, 0.3137], ["Si", 0.375, 0.375, 0.3137], ["Si", 0.125, 0.625, 0.3137], ["Si", 0.375, 0.875, 0.3137], ["Si", 0.625, 0.125, 0.3137], ["Si", 0.875, 0.375, 0.3137], ["Si", 0.625, 0.625, 0.3137], ["Si", 0.875, 0.875, 0.3137], ["Si", 0.0, 0.0, 0.2689], ["Si", 0.25, 0.25, 0.2689], ["Si", 0.0, 0.5, 0.2689], ["Si", 0.25, 0.75, 0.2689], ["Si", 0.5, 0.0, 0.2689], ["Si", 0.75, 0.25, 0.2689], ["Si", 0.5, 0.5, 0.2689], ["Si", 0.75, 0.75, 0.2689], ["Si", 0.125, 0.375, 0.2241], ["Si", 0.375, 0.125, 0.2241], ["Si", 0.125, 0.875, 0.2241], ["Si", 0.375, 0.625, 0.2241], ["Si", 0.625, 0.375, 0.2241], ["Si", 0.875, 0.125, 0.2241], ["Si", 0.625, 0.875, 0.2241], ["Si", 0.875, 0.625, 0.2241], ["Si", 0.0, 0.25, 0.1793], ["Si", 0.25, 0.0, 0.1793], ["Si", 0.0, 0.75, 0.1793], ["Si", 0.25, 0.5, 0.1793], ["Si", 0.5, 0.25, 0.1793], ["Si", 0.75, 0.0, 0.1793], ["Si", 0.5, 0.75, 0.1793], ["Si", 0.75, 0.5, 0.1793], ["Si", 0.125, 0.125, 0.1344], ["Si", 0.375, 0.375, 0.1344], ["Si", 0.125, 0.625, 0.1344], ["Si", 0.375, 0.875, 0.1344], ["Si", 0.625, 0.125, 0.1344], ["Si", 0.875, 0.375, 0.1344], ["Si", 0.625, 0.625, 0.1344], ["Si", 0.875, 0.875, 0.1344], ["Si", 0.0017, 0.0013, 0.0877], ["Si", 0.2418, 0.2569, 0.0911], ["Si", 0.0017, 0.503, 0.0897], ["Si", 0.2406, 0.7552, 0.088], ["Si", 0.5005, 0.0033, 0.09], ["Si", 0.7512, 0.2453, 0.0869], ["Si", 0.5019, 0.5017, 0.0905], ["Si", 0.7456, 0.7512, 0.0897], ["Si", 0.1293, 0.3851, 0.0426], ["Si", 0.3744, 0.1394, 0.0498], ["Si", 0.1214, 0.8829, 0.0377], ["Si", 0.3723, 0.626, 0.0481], ["Si", 0.6253, 0.3795, 0.0439], ["Si", 0.8855, 0.1247, 0.0398], ["Si", 0.6221, 0.8764, 0.0438], ["Si", 0.8755, 0.6282, 0.0468], ["Si", 0.994, 0.2811, 0.9949], ["Si", 0.2813, 0.0033, 0.0005], ["Si", 0.9666, 0.7669, 0.9958], ["Si", 0.2863, 0.4827, 0.9994], ["Si", 0.4542, 0.2997, 0.0048], ["Si", 0.7678, 0.9764, 0.9994], ["Si", 0.4665, 0.7715, 0.0027], ["Si", 0.7759, 0.4819, 0.0008], ["O", 0.3336, 0.9291, 0.5564], ["O", 0.311, 0.9836, 0.7407], ["Hf", 0.3747, 0.6481, 0.9045], ["N", 0.3701, 0.3875, 0.4568], ["Be", 0.0803, 0.4047, 0.5294], ["Be", 0.5612, 0.7931, 0.8597], ["Be", 0.7969, 0.0872, 0.6243], ["Hf", 0.1111, 0.44, 0.7379], ["O", 0.4073, 0.006, 0.6368], ["O", 0.8751, 0.3726, 0.9879], ["O", 0.2137, 0.7345, 0.5892], ["Hf", 0.2839, 0.1752, 0.7415], ["N", 0.7432, 0.4526, 0.7846], ["O", 0.7214, 0.7808, 0.7246], ["O", 0.9121, 0.1294, 0.5913], ["Be", 0.7684, 0.9075, 0.8809], ["N", 0.9248, 0.243, 0.796], ["Be", 0.1224, 0.6375, 0.9321], ["O", 0.8719, 0.8723, 0.4591], ["O", 0.7888, 0.9337, 0.548], ["O", 0.0437, 0.9092, 0.6197], ["Be", 0.808, 0.8011, 0.7643], ["O", 0.5793, 0.7016, 0.817], ["O", 0.1512, 0.5586, 0.6824], ["Hf", 0.3544, 0.3814, 0.5263], ["O", 0.6075, 0.5498, 0.6157], ["N", 0.8413, 0.8524, 0.9761], ["N", 0.501, 0.7591, 0.6516], ["Hf", 0.5456, 0.0893, 0.7696], ["O", 0.258, 0.3442, 0.7033], ["O", 0.8721, 0.3724, 0.4614], ["O", 0.7676, 0.4752, 0.5536], ["N", 0.3098, 0.5146, 0.8513], ["O", 0.475, 0.7014, 0.9559], ["Hf", 0.8074, 0.2911, 0.5656], ["O", 0.7929, 0.6017, 0.869], ["Hf", 0.803, 0.6961, 0.9296], ["Be", 0.7137, 0.872, 0.5924], ["Hf", 0.1315, 0.88, 0.7393], ["N", 0.9906, 0.6772, 0.9497], ["N", 0.7176, 0.5438, 0.9543], ["O", 0.1521, 0.2709, 0.7759], ["O", 0.8436, 0.689, 0.7925], ["O", 0.4199, 0.8052, 0.872], ["Be", 0.4019, 0.6529, 0.5177], ["Hf", 0.7795, 0.9575, 0.6989], ["Be", 0.9167, 0.661, 0.7052], ["N", 0.4688, 0.2246, 0.7278], ["O", 0.7702, 0.9376, 0.6327], ["Be", 0.0528, 0.3095, 0.8197], ["N", 0.3577, 0.4852, 0.6431], ["Hf", 0.4231, 0.3756, 0.8698], ["Hf", 0.6298, 0.1526, 0.9135], ["Be", 0.3354, 0.1238, 0.6453], ["O", 0.9919, 0.3087, 0.5468], ["Hf", 0.8398, 0.551, 0.6142], ["N", 0.6796, 0.2014, 0.7894], ["Hf", 0.1002, 0.7525, 0.6476], ["N", 0.8387, 0.1313, 0.6753], ["N", 0.522, 0.5268, 0.8918], ["O", 0.2256, 0.121, 0.6755], ["Be", 0.4836, 0.4741, 0.6144], ["Be", 0.5059, 0.7892, 0.6001], ["Be", 0.813, 0.2884, 0.6708], ["O", 0.5703, 0.9105, 0.5811], ["Be", 0.3082, 0.7904, 0.5558], ["O", 0.3811, 0.1333, 0.8045], ["N", 0.2037, 0.4627, 0.5547], ["O", 0.3739, 0.8864, 0.9928], ["O", 0.3619, 0.8979, 0.4599], ["Be", 0.3652, 0.1693, 0.9322], ["O", 0.5178, 0.5277, 0.716], ["Hf", 0.1686, 0.604, 0.8198], ["Hf", 0.3359, 0.6098, 0.7012], ["Be", 0.153, 0.2678, 0.9094], ["O", 0.4609, 0.1268, 0.5605], ["O", 0.4241, 0.2393, 0.6393], ["O", 0.8054, 0.6219, 0.6721], ["O", 0.8255, 0.9449, 0.7689], ["N", 0.7338, 0.2104, 0.5085], ["Hf", 0.8341, 0.0871, 0.8121], ["Hf", 0.6273, 0.5963, 0.5486], ["O", 0.0353, 0.5142, 0.4968], ["O", 0.1003, 0.243, 0.8628], ["O", 0.5213, 0.9217, 0.8044], ["N", 0.4948, 0.546, 0.5009], ["Hf", 0.2322, 0.056, 0.5231], ["O", 0.7314, 0.7147, 0.4992], ["Hf", 0.081, 0.8638, 0.8578], ["Hf", 0.6464, 0.5409, 0.8342], ["Hf", 0.0381, 0.1529, 0.6706], ["O", 0.9527, 0.5487, 0.7351], ["Hf", 0.3782, 0.99, 0.8493], ["O", 0.4879, 0.3755, 0.5736], ["O", 0.0662, 0.2609, 0.9497], ["O", 0.168, 0.6976, 0.8862], ["Be", 0.5242, 0.7916, 0.7813], ["O", 0.097, 0.2849, 0.6248], ["O", 0.8498, 0.3724, 0.629], ["Hf", 0.9801, 0.9643, 0.5625], ["O", 0.9655, 0.7738, 0.5405], ["O", 0.3002, 0.2864, 0.9087], ["Hf", 0.637, 0.0661, 0.5399], ["N", 0.0234, 0.5893, 0.6073], ["O", 0.7414, 0.0471, 0.8712], ["O", 0.4571, 0.7077, 0.561], ["N", 0.2547, 0.2305, 0.5013], ["N", 0.6837, 0.321, 0.6922], ["Be", 0.8179, 0.7813, 0.5377], ["O", 0.7473, 0.7231, 0.5812], ["O", 0.4649, 0.0987, 0.8924], ["O", 0.0567, 0.4653, 0.8082], ["N", 0.269, 0.5512, 0.7637], ["O", 0.4873, 0.2273, 0.9583], ["O", 0.6353, 0.3303, 0.8963], ["Be", 0.7932, 0.3088, 0.7898], ["O", 0.8864, 0.8208, 0.8698], ["Be", 0.0482, 0.2157, 0.5811], ["N", 0.2484, 0.7876, 0.6905], ["O", 0.6675, 0.8158, 0.8928], ["N", 0.2654, 0.7124, 0.5052], ["O", 0.4896, 0.4248, 0.8062], ["Be", 0.8566, 0.5499, 0.773], ["O", 0.1341, 0.0991, 0.5735], ["Hf", 0.5912, 0.1751, 0.6713], ["O", 0.2754, 0.081, 0.956], ["N", 0.9896, 0.7951, 0.7031], ["O", 0.5575, 0.0221, 0.4842], ["Be", 0.6314, 0.4637, 0.9219], ["Be", 0.0224, 0.2058, 0.7566], ["Be", 0.1023, 0.1028, 0.8568], ["N", 0.0666, 0.9924, 0.4994], ["O", 0.0641, 0.0693, 0.7347], ["O", 0.0088, 0.2929, 0.7101], ["Be", 0.5084, 0.2361, 0.5909], ["N", 0.6694, 0.1787, 0.6009], ["N", 0.2057, 0.9963, 0.8666], ["Hf", 0.1058, 0.6486, 0.5448], ["Hf", 0.4167, 0.8916, 0.6912], ["Be", 0.367, 0.5009, 0.8004], ["O", 0.9889, 0.0255, 0.8419], ["Hf", 0.6192, 0.6615, 0.687], ["Be", 0.3614, 0.3518, 0.6683], ["N", 0.1249, 0.7903, 0.7992], ["O", 0.4724, 0.7541, 0.7364], ["Hf", 0.1697, 0.4559, 0.6238], ["N", 0.5993, 0.0101, 0.7082], ["Hf", 0.594, 0.3708, 0.7455], ["Be", 0.8473, 0.7077, 0.8416], ["O", 0.7012, 0.0658, 0.9629], ["O", 0.2434, 0.5628, 0.9523], ["Be", 0.4374, 0.9941, 0.5852]]}, "definitions": "The barrier for holes is the channel's valence edge less the insulator's, and that for electrons is the insulator's conduction edge less the channel's. By our own rule, the glass's valence edge passes over one filled level for every 20 anions, which in oxides usually puts it 0.2 to 0.7 eV under the highest, and with nitrogen can put it further. Its conduction edge passes over up to as many empty levels that are spread over fewer than ten atoms.", "run_times": ["r²SCAN and HSE06 on the channel's crystal in our DFT code (8 atoms): 26 s on 16 vCPUs (Intel Xeon).", "melt, quench and vibrations of the glass with PET-MAD, 6 runs (120 atoms): 2,384 to 2,789 s each on 4 vCPUs (AMD EPYC).", "r²SCAN relaxation of the glass in our DFT code, 6 runs (120 atoms): 161 to 2,088 s each on 16 vCPUs (AMD EPYC, Intel Xeon).", "levels of the glass in our DFT code, once with HSE06 and twice with dielectric-dependent PBE0, 6 runs (120 atoms): 482 to 999 s each on 16 vCPUs (AMD EPYC, Intel Xeon).", "melt and quench of the insulator on the channel with PET-MAD, 10 runs (240 atoms): 552 to 3,649 s each on 16 vCPUs (AMD EPYC, Intel Xeon).", "r²SCAN relaxation of the stack in our DFT code, 10 runs (240 atoms): 148 to 358 s each on 16 vCPUs (AMD EPYC, Intel Xeon)."]}